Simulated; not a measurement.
{"formula": "CoIrZn6", "space_group": "Pmm2", "property": "core-level shift in X-ray photoemission", "of": {"line": "Co 2p", "reference": "CoTe₂, in space group 164"}, "method": {"name": "r²SCAN without spin–orbit coupling, with a core electron lifted to the Fermi level on one atom in a supercell of 32 atoms, and the valence electrons relaxed (ΔSCF). Our own script subtracts the reference crystal's result", "program": "VASP 6.6.1", "known_error": "Our only tests on magnets were ten lines of Fe, Co, Ni, NiO, Co₃Sn₂S₂, CuBi₂O₄ and VN (to which r²SCAN gives moments), of which divalent Cu's lay 1.5 eV below the measured one, and the others from 0.7 below to 0.4 above, while in ionic oxides without moments most lines were about 1 eV too high."}, "notes": ["A positive shift is a higher binding energy than the reference's. The initial-state part is from the level's depth in the ground state, and the screening part is positive where the hole is screened less well than in the reference. Satellites, vibrations and surfaces are left out.", "The level's depth is from the crystal's own cell, and the screening part from two runs of the supercell with the same settings, with the hole and without. There the hole's atom is a species of its own, and the others may have softer PAW files.", "The reference was calculated at its structure as relaxed in r²SCAN+rVV10.", "The remaining notes are on the crystal's structure and ground state.", "r²SCAN puts the magnetic metals Cr, Fe and Co too low in energy beside many of their compounds, so one that has been made can seem unstable, most of all where that element is among its competing phases.", "r²SCAN can give a metal moments that are too large, or that the real one lacks, and can choose the wrong order."], "caution": "Some of these results are doubtful; see the notes after them.", "values": {"binding_energy_shift_eV": null, "counted_from": "the Fermi level", "reference_counted_from": "the Fermi level"}, "structure": {"cell": {"a": 4.252, "b": 5.218, "c": 4.765}, "sites": [["Co", "1a", 0, 0, 0], ["Ir", "1d", 0.5, 0.5, 0.3219], ["Zn", "1b", 0, 0.5, 0.0049], ["Zn", "1c", 0.5, 0, 0.2922], ["Zn", "2g", 0, 0.2421, 0.4995], ["Zn", "2h", 0.5, 0.2504, 0.8173]], "relaxed_in": "r²SCAN", "starting_structure": "a calculated one from the Open Quantum Materials Database"}, "ground_state": {"method": "r²SCAN", "program": "our DFT code", "energy_above_hull_meV_per_atom": 66, "magnetic_order": "antiferromagnetic"}, "notes_on_the_results": {"notes": ["Without any hole, VASP's electrons ended with other moments or a much narrower gap, and so not in the crystal's own state. These numbers are that other state's, and aren't counted as this crystal's values.", "These are the figures that aren't counted. Co: 777.96 eV, which is 0.10 lower than in CoTe₂: +0.23 from the level's depth in the ground state, and −0.33 from the screening of the hole.", "The spins were started in the crystal's antiferromagnetic order. The reference, CoTe₂, is calculated with no moments allowed, so any shift includes what the moments themselves do. The calculated moment on Co, if it is real, would split the line into a multiplet. That is left out, since the level is averaged over both spins, so a spectrum's tallest peak may lie elsewhere."]}, "run_times": {"this_property": ["VASP, r²SCAN ground state with its core levels, 2 runs: 1.9 min (3 atoms, 3,600 k-points) and 29 min (16 atoms, 448 k-points, spin-polarised) on 16 vCPUs (AMD EPYC).", "VASP, r²SCAN ΔSCF core-level binding energy from a ground state and a core-hole run, 2 runs: 18 min (54 atoms, 25 k-points) and 47 min (32 atoms, 4×4×4 k-mesh, spin-polarised) on 16 vCPUs (AMD EPYC).", "Together these used 26 vCPU-hours.", "Its runs, timed or not, include those on its reference."]}}